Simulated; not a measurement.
{"formula": "TiNiSb", "space_group": "F-43m", "property": "relaxed structure and ground state", "method": {"name": "rVV10", "program": "VASP 6.6.1", "in_general": "The crystal is relaxed with density functional theory in VASP, a plane-wave PAW code, using rVV10, a nonlocal van der Waals functional, with spin. DFT starts from a learned potential's guess (PET-MAD or PET-OMat) where that lies near the starting structure, and from the starting structure too where the guess goes far. A few collinear magnetic orders are tried wherever a moment survives, and the relaxation keeps the starting symmetry unless such an order lowers it. All this is at 0 K, for perfectly ordered crystals, without zero-point energy, spin–orbit coupling or a Hubbard U. VASP gives the energies, forces and stresses, and our own optimiser moves the atoms and the cell, with the stress corrected for the finite cutoff."}, "values": {"volume_Å3_per_atom": 17.93, "density_g_per_cm3": 7.05, "formation_energy_eV_per_atom": -0.399, "band_gap_eV": 0.0, "magnetic_order": "none"}, "structure": {"cell": {"a": 5.992}, "sites": [["Ti", "4a", 0, 0, 0], ["Ni", "4c", 0.25, 0.25, 0.25], ["Sb", "4b", 0.5, 0.5, 0.5]], "relaxed_in": "rVV10", "starting_structure": "a measured one from the Crystallography Open Database", "before_relaxation": {"space_group": "F-43m", "cell": {"a": 5.878}, "sites": [["Ti", "4a", 0, 0, 0], ["Ni", "4c", 0.25, 0.25, 0.25], ["Sb", "4b", 0.5, 0.5, 0.5]]}}, "measured": ["Measured at an unlisted temperature: a = 5.878 Å (Acta Physica Polonica, A 44, 147, 1973; COD 1539550). The relaxed volume is 5.9% larger."], "notes_on_the_results": {"notes": ["Relaxed TiNiSb: space group F-43m, 3 atoms in the primitive cell, 17.93 Å³ per atom, 7.05 g/cm³", "Neighbours: Ti has 4 Ni at 2.59 Å and 6 Sb at 3.00 Å. Ni has 4 Sb at 2.59 Å and 4 Ti at 2.59 Å. Sb has 4 Ni at 2.59 Å and 6 Ti at 3.00 Å.", "Formation energy: −0.399 eV per atom, from hcp Ti (space group P6_3/mmc), ferromagnetic fcc Ni (space group Fm-3m) and rhombohedral Sb (space group R-3m).", "Magnetism: no moments. No lower state came from starting with parallel or opposed spins.", "Band gap (rVV10): none, so it is a metal. The density of states at the Fermi level, averaged over about 0.1 eV, is 1.18 per eV per atom."]}, "run_times": {"this_calculation": ["VASP, rVV10 single point, 12 runs (light settings): from 16 s (3 atoms, 432 k-points) to 2.6 min (6 atoms, 256 k-points, spin-polarised) on 16 vCPUs, summing to 14 min.", "The learned potential PET-OMat, finite-difference Hessian to precondition DFT's relaxation, 2 runs (3 atoms): 6 to 10 s each on 4 vCPUs (AMD EPYC).", "VASP, rVV10 relaxation, 2 runs (3 atoms, 3 steps): 66 s (7×7×7 k-mesh) and 2.0 min (2,000 k-points) on 16 vCPUs (AMD EPYC).", "VASP, rVV10 single point with band energies (3 atoms, 9×9×9 k-mesh, bands at 83 k-points): 42 s on 16 vCPUs (AMD EPYC).", "Together these used 4.8 vCPU-hours."]}}